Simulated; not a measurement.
{"formula": "Ni8Al2P", "space_group": "Immm", "property": "orbital make-up of the electronic states", "method": {"name": "r²SCAN, with Löwdin's projections of the states", "program": "our DFT code", "known_error": "In our tests on 61 crystals, our DFT code and VASP agreed within 0.05 eV on a centre and 1 point on a share nine times in ten, but another choice of orbitals often changes a share by 10 to 60% of itself, and typically moves a centre by 0.1 eV, or by 0.3 for an early metal's d and 0.7 for a metal's p."}, "notes": ["Our DFT code projects the states on free atoms' orbitals, made orthogonal by Löwdin's method, and our own script averages over energy, so counts and shares are approximate.", "A shell's centre is the mean energy of the middle 80% of its filled states, over all its element's atoms, and its marks are the means around their 10% and 90% points. Its count includes its share of the bonds, so a formally empty shell has one too.", "Energies are from the Fermi level, and states are counted down to −12 eV, or −17 for Al 3p and P 3p. A shell may have gaps between its marks, so its centre is a mean and needn't be a level. Weight in a distant band can pull a mark far out, and the centre too.", "Densities of states are of both spins, and are converged to about 5%, except beside narrow peaks and in dips. Those at the Fermi level are averaged over about 0.1 eV, so beside a steep edge they take in its tail.", "The rest of the states lies in shells that aren't named, such as most elements' outer s, or in no orbital, as between the atoms. Most metals' empty p shells aren't projected on, so their neighbours' counts and shares take in part of that weight."], "values": {"filled_shells": {"Ni 3d": {"electrons_per_atom": 8.9, "centre_eV": -2.01, "lower_mark_eV": -3.9, "upper_mark_eV": -0.6}, "Al 3p": {"electrons_per_atom": 2.6, "centre_eV": -4.01, "lower_mark_eV": -7.2, "upper_mark_eV": -1.5}, "P 3p": {"electrons_per_atom": 3.8, "centre_eV": -5.74, "lower_mark_eV": -7.5, "upper_mark_eV": -2.1}}, "states_at_the_fermi_level_per_eV_per_atom": 0.53, "mean_states_per_eV_per_atom_in_ranges_from_the_fermi_level": {"−1.5 to 0 eV": 1.77, "−0.3 to 0 eV": 0.73, "0 to 0.3 eV": 0.54, "0 to 1.5 eV": 0.38}, "shares_at_the_fermi_level_percent": {"Ni 3d": 76, "Al 3p": 9, "P 3p": 5, "the rest": 10}, "states_at_the_fermi_level_per_eV_per_atom_of_its_element": {"Ni 3d": 0.56, "Al 3p": 0.27, "P 3p": 0.27}}, "structure": {"cell": {"a": 4.001, "b": 5.082, "c": 12.111}, "sites": [["Ni", "4g", 0, 0.2506, 0], ["Ni", "4i", 0, 0, 0.183], ["Ni", "8l", 0, 0.2424, 0.3623], ["Al", "4j", 0.5, 0, 0.3133], ["P", "2b", 0, 0.5, 0.5]], "relaxed_in": "r²SCAN", "starting_structure": "a calculated one from the Alexandria database"}, "ground_state": {"method": "r²SCAN", "program": "our DFT code", "energy_above_hull_meV_per_atom": 92, "magnetic_order": "none"}, "notes_on_the_results": {"notes": ["Within 1.5 eV of the Fermi level the density of states, per eV and atom and averaged over about 0.1 eV, is highest (2.69) at −1.00 eV. Within 1.5 eV of the Fermi level it is lowest (0.31) at the upper end of that range."]}, "run_times": {"this_property": ["Our DFT code, r²SCAN single point with density of states (11 atoms, 9×9×9 k-mesh, 17×17×17 k-mesh for the density of states): 82 s on 16 vCPUs (Intel Xeon)."]}}